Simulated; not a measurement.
{"formula": "Mg2Co2Al", "space_group": "Immm", "property": "orbital make-up of the electronic states", "method": {"name": "r²SCAN, with Löwdin's projections of the states", "program": "our DFT code", "known_error": "In our tests on 61 crystals, our DFT code and VASP agreed within 0.05 eV on a centre and 1 point on a share nine times in ten, but another choice of orbitals often changes a share by 10 to 60% of itself, and typically moves a centre by 0.1 eV, or by 0.3 for an early metal's d and 0.7 for a metal's p."}, "notes": ["Our DFT code projects the states on free atoms' orbitals, made orthogonal by Löwdin's method, and our own script averages over energy, so counts and shares are approximate.", "A shell's centre is the mean energy of the middle 80% of its filled states, over all its element's atoms, and its marks are the means around their 10% and 90% points. Its count includes its share of the bonds, so a formally empty shell has one too.", "Energies are from the Fermi level, and states are counted down to −12 eV, or −17 for Al 3p. A shell may have gaps between its marks, so its centre is a mean and needn't be a level. Weight in a distant band can pull a mark far out, and the centre too.", "Densities of states are of both spins, and are converged to about 5%, except beside narrow peaks and in dips. Those at the Fermi level are averaged over about 0.1 eV, so beside a steep edge they take in its tail.", "The rest of the states lies in shells that aren't named, such as most elements' outer s, or in no orbital, as between the atoms. Most metals' empty p shells aren't projected on, so their neighbours' counts and shares take in part of that weight.", "The remaining notes are on the crystal's structure and ground state.", "r²SCAN puts the magnetic metals Cr, Fe and Co too low in energy beside many of their compounds, so one that has been made can seem unstable, most of all where that element is among its competing phases.", "r²SCAN can give a metal moments that are too large, or that the real one lacks, and can choose the wrong order."], "caution": "The crystal's structure or ground state is in some doubt; see the notes after the results.", "values": {"filled_shells": {"Co 3d": {"electrons_per_atom": 8.0, "centre_eV": -1.88, "lower_mark_eV": -3.4, "upper_mark_eV": -0.7}, "Al 3p": {"electrons_per_atom": 2.9, "centre_eV": -3.21, "lower_mark_eV": -5.4, "upper_mark_eV": -0.8}}, "states_at_the_fermi_level_per_eV_per_atom": 0.41, "mean_states_per_eV_per_atom_in_ranges_from_the_fermi_level": {"−1.5 to 0 eV": 0.97, "−0.3 to 0 eV": 0.4, "0 to 0.3 eV": 0.51, "0 to 1.5 eV": 0.54}, "shares_at_the_fermi_level_percent": {"Co 3d": 47, "Al 3p": 20, "the rest": 34}, "states_at_the_fermi_level_per_eV_per_atom_of_its_element": {"Co 3d": 0.48, "Al 3p": 0.41}}, "structure": {"cell": {"a": 4.064, "b": 4.926, "c": 7.709}, "sites": [["Mg", "4i", 0, 0, 0.3055], ["Co", "4g", 0, 0.2601, 0], ["Al", "2b", 0, 0.5, 0.5]], "relaxed_in": "r²SCAN", "starting_structure": "a guess, made by putting other elements into a known structure and scaling its cell"}, "ground_state": {"method": "r²SCAN", "program": "our DFT code", "energy_above_hull_meV_per_atom": 235, "magnetic_order": "antiferromagnetic"}, "notes_on_the_results": {"notes": ["Within 1.5 eV of the Fermi level the density of states, per eV and atom and averaged over about 0.1 eV, is highest (1.44) at −0.75 eV. It stays above half of that from −2.78 to −0.43 eV, which reaches beyond those 1.5 eV. Within 1.5 eV of the Fermi level it is lowest (0.37) at −0.10 eV.", "The remaining notes are on the crystal's structure and ground state.", "The crystal's relaxation moved far from the starting structure.", "Against the structure on which the magnetic orders were first compared, the lowest one's relaxation strains the crystal by up to 3.5% and shifts atoms by up to 0.05 Å."]}, "run_times": {"this_property": ["Our DFT code, r²SCAN single point with density of states (10 atoms, 315 k-points, 1,872-point k-mesh for the density of states, spin-polarised): 26 s on 16 vCPUs (AMD EPYC)."]}}